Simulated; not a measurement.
{"series": "Rh(CF3C(O)CC(CF3)O)*, on the clean faces of conductors", "what_changes": "the face", "about": "These values are gathered from the members' own records, and the series may have further members that aren't given here. A pair of members is compared in the methods that have both. The methods disagree on it if two put it in opposite orders, each by more than any stated margin, and it's otherwise too close to tell if one is within that margin. Signs are counted likewise. A percentage is null where the mean size is within the margin. Agreement between methods doesn't show that they're right.", "quantities": [{"quantity": "the energy of Rh(solid) + 2 H2O(g) + 5 CH4(g) + 6 HF(g) → Rh(CF3C(O)CC(CF3)O)* + 15 H2(g), in eV", "methods_and_checks": ["Plane-wave PAW DFT. rev-vdW-DF2 made the structures and vibrations, from starts that learned potentials proposed, and r²SCAN+rVV10, optB88-vdW and RPBE are single points on those structures. optB88-vdW is close kin to rev-vdW-DF2, so their agreement shows little, and RPBE has no dispersion, so it binds large fragments too weakly. A star marks what is adsorbed. Each fragment is alone in its cell on a clean face, where a film that grows is crowded and rough. Energies are electronic, with no zero-point energy unless they say so. Against 9 binding energies of H, O and small molecules on Ru, Rh and Ir, derived from measurements, the mean absolute error was 0.33 eV (29% of the mean size) in rev-vdW-DF2, 0.49 (43%) in r²SCAN+rVV10, 0.33 (29%) in optB88-vdW and 0.29 (25%) in RPBE. In rev-vdW-DF2, all of them were too strong. RPBE's error is mostly that of NH₃ and two alkanes, which it binds too weakly or not at all. In rev-vdW-DF2, 7 differences between them of over 0.2 eV (0.61 on average) were 25% off, and 100% had the right sign. So rev-vdW-DF2 missed our pass mark (0.2 eV and 25%, with differences under 50% off and 85% right in sign). Trends between faces are barely tested. No measured case had a halogen, a precursor or a large ligand, or was on Mo or a compound. In all 26 whole reactions that were checked against tabulated enthalpies (of metal halides, carbonyls and RuO₄), all four methods put the way from the gaseous precursor to the film too far uphill, by a mean 1.6 to 1.9 eV a molecule (47% to 57% of the mean size). Their spread doesn't show this error, and how it's shared among the steps is unknown."], "members": [{"member": "Rh(100)", "note": "It has a ligand that touches its Rh only by another atom than the usual O, which is 3.32 Å away.", "rev-vdW-DF2": 9.14, "r²SCAN+rVV10": 9.3, "optB88-vdW": 8.81, "RPBE": 12.51}, {"member": "Rh(111)", "rev-vdW-DF2": 10.19, "r²SCAN+rVV10": 10.55, "optB88-vdW": 9.84, "RPBE": 13.45}, {"member": "Rh(211)", "rev-vdW-DF2": 8.99, "r²SCAN+rVV10": 9.43, "optB88-vdW": 8.63, "RPBE": 11.89}], "agreement": {"margin": 0.05, "all methods but RPBE": {"on_each_member's_sign": {"agree": 3, "disagree": 0}, "on_each_pair's_order": {"agree": 2, "disagree": 1}}, "all methods": {"on_each_member's_sign": {"agree": 3, "disagree": 0}, "on_each_pair's_order": {"agree": 2, "disagree": 1}}, "r²SCAN+rVV10 against rev-vdW-DF2": {"on_each_member's_sign": {"agree": 3, "disagree": 0}, "on_each_pair's_order": {"agree": 2, "disagree": 1}, "mean_difference": 0.32, "mean_absolute_difference_as_percent_of_the_mean_size": 3.4, "mean_absolute_difference_in_changes_between_members_as_percent_of_their_mean_size": 23.3}, "optB88-vdW against rev-vdW-DF2": {"on_each_member's_sign": {"agree": 3, "disagree": 0}, "on_each_pair's_order": {"agree": 3, "disagree": 0}, "mean_difference": -0.347, "mean_absolute_difference_as_percent_of_the_mean_size": 3.7, "mean_absolute_difference_in_changes_between_members_as_percent_of_their_mean_size": 2.5}, "RPBE against rev-vdW-DF2": {"on_each_member's_sign": {"agree": 3, "disagree": 0}, "on_each_pair's_order": {"agree": 3, "disagree": 0}, "mean_difference": 3.18, "mean_absolute_difference_as_percent_of_the_mean_size": 33.7, "mean_absolute_difference_in_changes_between_members_as_percent_of_their_mean_size": 39.2}}}]}